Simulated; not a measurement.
{"material": "amorphous SiO₂/largely crystalline HfO₂ with an oxide layer of 50% Gd and 50% La, at 10.9×10¹⁴ cations/cm²", "family": "thinner and thicker dipole layers between amorphous silica and largely crystalline hafnia", "design": {"dopant": "Gd", "codopant": "La", "share": 50, "cations": 12}, "added_cations_1e14_per_cm2": {"Gd": 5.44, "La": 5.44}, "method": "Learned potentials made this structure. NEP89 quenched the two films, and PET-MAD relaxed them, and then, with every mass set to 25 u, melted the middle of the stack at 5000 K, held it at 3200 K for 4.5 ps, cooled it to 1400 K in 9 ps and then to 100 K, and relaxed it. r²SCAN in VASP at 420 eV (PAW, Γ point, dipole correction) then relaxed it for up to 12 steps, towards 0.12 eV/Å. Atoms tagged 0 stayed where the potentials put them, and those tagged 2 moved as one body. A threshold shift is the vacuum step of a blank, which is the same stack with a layer of HfO₂, less this stack's. The learned potential is poor for open 4f shells, so it melted Y in place of Gd, and only the DFT relaxation tells the two apart. There Gd is trivalent, with its 4f electrons held in the core, so their levels are left out of the gap. Our DFT code has no PAW file of Eu, Gd or Yb with 4f in the core, so VASP calculated these cells. The undoped ones are our DFT code's. The blank's layer has as many cations as this one. What HSE06 adds to the blank is taken from a blank with eight. No cell was tested for whether bonds still join the silica to the hafnia.", "check_against_measurements": "At this dose the method failed its check. With La, Al and Y, mean shifts from the blank were 0.37 V off, where predicting no shift gives 0.29, though the three came out in the measured order. From the stack with no layer, which wasn't the check's zero, they were 0.20 V off. The measured values were interpolated or scaled from other doses, and the other elements and quantities are unchecked at this one. Measured with Gd alone, in other stacks: about −0.35 V from a cap of unknown dose, though +0.11 V without the gate's silicon overlayer (Caraveo-Frescas et al., Applied Physics Letters, 2012). Measured with La alone, in other stacks: −55 mV for each 10¹⁴/cm² (Suarez-Segovia et al., IEEE Electron Device Letters), and −0.35 V from a cap of unknown dose (Sato et al., VLSI Symposium 2008).", "limits": "There is no silicon channel, gate metal or fixed charge, and the layer was put at the interface by hand. The potentials have no explicit long-range electrostatics. PET-MAD's energies favour large dipoles more than r²SCAN's do, so it probably exaggerates differences between layers. The slab's free faces can set its gap. The melt's height is fixed by an assumed volume for each oxide, which the added thickness mostly repeats.", "note": "This is one small glass. Its step scatters from glass to glass by 0.6 to 1.2 V, depending on the layer, so only the mean of many is a prediction. A state's shares are of its weight inside VASP's PAW spheres, and another division would give other shares.", "zero_of_the_shifts": "The blank only adds HfO₂ to HfO₂, which should shift nothing, yet its vacuum step lies 0.41 ± 0.05 V from that of the stack with no layer, for an unknown cause. So the zero of these shifts is unsure by about that much, and those from the blank were mostly more negative than the measured ones.", "threshold_shift_of_all_cells_V": {"mean": -0.717, "standard_error": 0.077, "cells": 127, "mean_from_the_stack_with_no_layer": -0.307}, "r2SCAN": {"vacuum_step_hafnia_less_silica_eV": -1.446, "slab_gap_eV": 4.141, "highest_filled_state_shares": {"Si": 0.0, "O": 0.91, "Hf": 0.03, "La": 0.01, "Gd": 0.05}, "lowest_empty_state_shares": {"Si": 0.0, "O": 0.15, "Hf": 0.85, "La": 0.0, "Gd": 0.0}, "threshold_shift_V": -0.059, "largest_force_left_eV_per_angstrom": 0.234, "dopants": {"Gd": {"effective_coordination_number": 5.46, "oxygen_bond_angstrom": 2.275, "share_of_its_oxygens_on_Si": 0.29, "share_of_its_oxygens_on_Hf": 0.61}, "La": {"effective_coordination_number": 5.68, "oxygen_bond_angstrom": 2.445, "share_of_its_oxygens_on_Si": 0.59, "share_of_its_oxygens_on_Hf": 0.26}}, "Si_O_Si_bridges": 41, "oxygens_on_one_Si": 14, "O_O_bonds": 0}, "structure_from_the_learned_potentials": {"cell_angstrom": [10.5, 10.5, 31.0], "elements": "Si O Si O O O O O O Si O O Si O O O Si O O O Si O O O Si O O O O O Si O Si Si Si Si Si Si O O O O O Si Si O O O Si O O Si O Si Si O O Si O Si O O O O Si O O O O O Si O O Hf O O O O O O O O Hf Hf O Hf O O Hf O O O O O O O O O Hf Hf Hf Hf Hf Hf Hf O Hf O O O O O Hf Hf Hf Hf O O O Hf O O O Hf O O O Hf O O O O O Hf Hf O O O O Hf O Hf O O O La O La Gd O Gd O O Gd O Gd O La O Gd O O La O O O O O O La O La O Gd", "tags": "001010011000010001111111000001010000111000110110110101100110010001101110211221221112112121212112221212111221111211212211222211222212122112121221111111111111111111111111111111", "positions_angstrom": [[4.132, 8.754, 5.98], [2.688, 8.373, 5.278], [1.29, 2.605, 12.085], [7.721, 10.191, 6.341], [10.25, 3.244, 16.233], [3.812, 10.216, 6.588], [1.936, 1.716, 6.099], [0.868, 4.065, 11.583], [5.646, 9.297, 10.906], [5.612, 3.394, 6.692], [0.353, 2.418, 8.188], [10.269, 0.332, 6.695], [8.254, 7.881, 8.516], [6.884, 2.777, 10.681], [8.756, 3.938, 7.951], [3.432, 5.638, 8.398], [9.342, 2.672, 8.782], [1.817, 1.775, 10.773], [0.32, 1.575, 12.86], [4.357, 2.38, 10.35], [4.105, 8.988, 10.877], [5.274, 4.815, 10.678], [8.008, 0.947, 12.355], [1.509, 6.127, 10.029], [0.407, 1.832, 6.65], [3.043, 1.366, 8.368], [9.001, 9.326, 8.498], [4.945, 4.82, 6.269], [0.233, 7.231, 5.6], [6.424, 4.466, 13.007], [9.237, 6.753, 6.038], [3.439, 8.844, 12.372], [8.638, 3.799, 6.324], [2.546, 6.866, 9.023], [3.883, 5.871, 6.843], [1.753, 7.31, 6.126], [0.889, 5.664, 11.438], [4.433, 1.287, 15.381], [3.265, 10.346, 10.421], [9.83, 2.774, 5.823], [2.514, 5.866, 5.948], [5.71, 3.415, 8.296], [8.68, 3.395, 12.762], [3.284, 3.774, 14.068], [7.04, 8.724, 6.122], [3.948, 4.875, 13.057], [2.535, 2.733, 13.114], [8.46, 1.379, 8.304], [5.58, 3.376, 9.945], [9.352, 2.591, 10.396], [4.424, 7.41, 6.868], [7.774, 4.26, 13.836], [5.634, 8.903, 5.318], [9.336, 7.723, 11.156], [8.192, 2.341, 11.562], [9.16, 6.843, 7.661], [8.917, 5.226, 5.611], [3.17, 1.384, 9.95], [3.49, 7.846, 9.888], [3.354, 1.25, 6.8], [6.888, 8.104, 7.644], [9.832, 6.182, 11.543], [7.098, 3.296, 6.027], [4.581, 2.198, 6.288], [8.854, 0.055, 7.454], [5.406, 6.894, 12.553], [7.52, 3.248, 15.081], [1.863, 7.658, 7.745], [0.114, 8.598, 10.761], [8.8, 8.282, 12.588], [5.336, 5.337, 12.233], [8.114, 7.74, 5.376], [9.176, 1.543, 25.667], [7.159, 8.412, 19.837], [8.426, 8.679, 18.013], [6.367, 1.541, 25.718], [9.177, 5.045, 25.665], [10.492, 4.718, 21.28], [1.437, 3.292, 23.906], [3.932, 8.542, 25.668], [5.529, 8.385, 21.121], [8.018, 4.971, 22.055], [0.946, 4.88, 16.642], [10.471, 10.29, 25.294], [8.176, 3.207, 19.913], [3.983, 3.377, 21.553], [3.927, 1.548, 25.663], [5.314, 5.118, 21.253], [7.804, 1.542, 24.195], [0.469, 7.027, 20.449], [3.968, 6.791, 23.709], [2.78, 8.436, 22.023], [9.183, 8.544, 25.668], [5.235, 2.041, 20.975], [8.292, 1.266, 17.222], [3.924, 5.045, 25.669], [6.366, 5.041, 25.719], [3.962, 3.299, 23.709], [6.829, 4.735, 19.856], [5.221, 6.792, 25.294], [4.15, 6.855, 21.611], [2.556, 5.043, 24.193], [9.195, 3.18, 21.663], [9.337, 6.504, 21.547], [1.582, 5.219, 19.921], [6.687, 3.292, 23.905], [10.474, 6.792, 25.29], [2.958, 0.676, 15.434], [2.376, 4.604, 15.124], [7.946, 1.539, 22.154], [5.314, 4.705, 18.616], [9.213, 3.291, 23.711], [9.198, 2.99, 18.025], [9.796, 10.181, 18.109], [7.804, 5.042, 24.194], [1.786, 8.633, 20.087], [9.216, 10.291, 23.71], [1.118, 5.043, 25.716], [3.388, 7.92, 16.158], [9.127, 10.464, 21.581], [1.117, 1.541, 25.722], [6.373, 8.544, 25.72], [6.69, 10.291, 23.902], [5.217, 3.292, 25.292], [0.219, 9.85, 20.503], [3.003, 10.253, 19.971], [6.692, 6.794, 23.908], [5.224, 10.29, 25.292], [1.44, 10.293, 23.906], [3.967, 10.289, 23.711], [8.411, 8.432, 21.864], [9.217, 6.794, 23.708], [7.921, 6.498, 19.958], [2.56, 8.543, 24.194], [2.553, 1.543, 24.195], [7.935, 10.264, 19.962], [3.115, 6.942, 19.849], [1.443, 6.794, 23.9], [10.439, 1.639, 21.665], [10.467, 3.291, 25.294], [2.874, 1.614, 22.108], [7.809, 8.542, 24.195], [1.124, 8.541, 25.717], [10.454, 6.435, 16.027], [8.146, 7.489, 10.065], [6.687, 9.399, 12.934], [10.424, 1.528, 18.797], [6.535, 10.067, 16.809], [1.821, 9.476, 16.096], [10.278, 10.383, 16.188], [1.575, 1.418, 20.279], [1.179, 8.676, 14.138], [5.144, 1.561, 16.836], [4.266, 6.616, 17.712], [8.45, 5.632, 14.322], [4.498, 0.048, 21.516], [5.502, 0.302, 14.634], [7.797, 6.73, 16.493], [7.761, 4.476, 17.746], [5.924, 3.722, 16.666], [4.421, 2.897, 14.847], [2.768, 5.244, 21.978], [3.431, 7.15, 13.999], [5.617, 5.818, 16.116], [7.317, 8.642, 15.231], [0.142, 4.44, 18.557], [1.088, 9.113, 18.183], [5.89, 8.111, 18.298], [2.548, 3.426, 20.091], [1.288, 9.9, 12.146], [2.333, 5.471, 17.942], [9.33, 1.59, 14.817], [1.499, 6.319, 12.778], [10.174, 7.023, 13.913]]}, "structure_after_r2SCAN": {"cell_angstrom": [10.5, 10.5, 31.0], "elements": "Si O Si O O O O O O Si O O Si O O O Si O O O Si O O O Si O O O O O Si O Si Si Si Si Si Si O O O O O Si Si O O O Si O O Si O Si Si O O Si O Si O O O O Si O O O O O Si O O Hf O O O O O O O O Hf Hf O Hf O O Hf O O O O O O O O O Hf Hf Hf Hf Hf Hf Hf O Hf O O O O O Hf Hf Hf Hf O O O Hf O O O Hf O O O Hf O O O O O Hf Hf O O O O Hf O Hf O O O La O La Gd O Gd O O Gd O Gd O La O Gd O O La O O O O O O La O La O Gd", "tags": "001010011000010001111111000001010000111000110110110101100110010001101110211221221112112121212112221212111221111211212211222211222212122112121221111111111111111111111111111111", "positions_angstrom": [[4.132, 8.754, 5.98], [2.688, 8.373, 5.278], [1.244, 2.622, 11.99], [7.721, 10.191, 6.341], [10.205, 3.255, 16.04], [3.812, 10.216, 6.588], [1.936, 1.716, 6.099], [0.799, 4.067, 11.479], [5.695, 9.3, 10.75], [5.612, 3.394, 6.692], [0.353, 2.418, 8.188], [10.269, 0.332, 6.695], [8.254, 7.881, 8.516], [6.898, 2.817, 10.641], [8.756, 3.938, 7.951], [3.432, 5.638, 8.398], [9.342, 2.672, 8.782], [1.812, 1.785, 10.705], [0.288, 1.568, 12.745], [4.375, 2.391, 10.364], [4.15, 9.01, 10.812], [5.269, 4.856, 10.591], [7.978, 0.995, 12.335], [1.477, 6.138, 9.99], [0.407, 1.832, 6.65], [3.043, 1.366, 8.368], [9.001, 9.326, 8.498], [4.945, 4.82, 6.269], [0.233, 7.231, 5.6], [6.425, 4.507, 12.895], [9.237, 6.753, 6.038], [3.552, 8.914, 12.34], [8.638, 3.799, 6.324], [2.546, 6.866, 9.023], [3.883, 5.871, 6.843], [1.753, 7.31, 6.126], [0.856, 5.667, 11.393], [4.346, 1.324, 15.195], [3.298, 10.368, 10.392], [9.83, 2.774, 5.823], [2.514, 5.866, 5.948], [5.71, 3.415, 8.296], [8.686, 3.441, 12.703], [3.259, 3.825, 13.94], [7.04, 8.724, 6.122], [3.944, 4.919, 12.942], [2.486, 2.794, 13.002], [8.46, 1.379, 8.304], [5.58, 3.397, 9.925], [9.366, 2.575, 10.387], [4.424, 7.41, 6.868], [7.749, 4.3, 13.756], [5.634, 8.903, 5.318], [9.309, 7.742, 11.136], [8.186, 2.375, 11.526], [9.16, 6.843, 7.661], [8.917, 5.226, 5.611], [3.191, 1.407, 9.937], [3.474, 7.855, 9.887], [3.354, 1.25, 6.8], [6.888, 8.104, 7.644], [9.807, 6.205, 11.526], [7.098, 3.296, 6.027], [4.581, 2.198, 6.288], [8.854, 0.055, 7.454], [5.415, 6.94, 12.446], [7.474, 3.267, 14.974], [1.863, 7.658, 7.745], [0.097, 8.6, 10.735], [8.76, 8.333, 12.544], [5.335, 5.382, 12.139], [8.114, 7.74, 5.376], [9.194, 1.603, 25.366], [7.199, 8.426, 19.614], [8.4, 8.648, 17.813], [6.385, 1.601, 25.416], [9.195, 5.106, 25.363], [10.482, 4.792, 21.06], [1.455, 3.352, 23.604], [3.95, 8.602, 25.367], [5.544, 8.4, 20.862], [8.009, 5.016, 21.77], [0.902, 4.862, 16.495], [10.489, 10.35, 24.992], [8.165, 3.226, 19.68], [3.987, 3.46, 21.262], [3.945, 1.608, 25.362], [5.311, 5.197, 21.056], [7.822, 1.603, 23.893], [0.443, 7.077, 20.178], [3.986, 6.851, 23.407], [2.796, 8.496, 21.764], [9.201, 8.604, 25.366], [5.255, 2.182, 20.594], [8.201, 1.289, 17.027], [3.942, 5.106, 25.367], [6.384, 5.101, 25.417], [3.98, 3.359, 23.407], [6.83, 4.752, 19.67], [5.239, 6.852, 24.992], [4.165, 6.917, 21.344], [2.574, 5.104, 23.891], [9.209, 3.233, 21.386], [9.338, 6.549, 21.27], [1.561, 5.267, 19.709], [6.705, 3.353, 23.603], [10.492, 6.852, 24.988], [2.849, 0.781, 15.204], [2.366, 4.637, 15.019], [7.96, 1.597, 21.873], [5.292, 4.754, 18.472], [9.231, 3.351, 23.409], [9.15, 3.005, 17.801], [9.672, 10.214, 17.849], [7.822, 5.103, 23.892], [1.775, 8.682, 19.887], [9.234, 10.351, 23.408], [1.135, 5.103, 25.414], [3.378, 8.037, 16.016], [9.151, 10.533, 21.314], [1.135, 1.602, 25.42], [6.391, 8.604, 25.418], [6.708, 10.352, 23.6], [5.234, 3.353, 24.99], [0.31, 9.878, 20.472], [3.055, 10.254, 19.661], [6.71, 6.854, 23.606], [5.242, 10.351, 24.991], [1.458, 10.353, 23.604], [3.985, 10.349, 23.41], [8.406, 8.484, 21.576], [9.235, 6.854, 23.406], [7.926, 6.518, 19.703], [2.577, 8.604, 23.893], [2.571, 1.603, 23.893], [7.975, 10.289, 19.681], [3.079, 6.987, 19.633], [1.461, 6.854, 23.598], [10.448, 1.725, 21.334], [10.485, 3.351, 24.993], [2.918, 1.682, 21.807], [7.826, 8.603, 23.894], [1.141, 8.601, 25.416], [10.432, 6.444, 15.959], [8.125, 7.479, 10.054], [6.632, 9.397, 12.839], [10.347, 1.512, 18.546], [6.404, 10.084, 16.668], [1.783, 9.561, 15.952], [10.145, 10.338, 15.942], [1.616, 1.458, 19.922], [1.231, 8.709, 13.995], [4.984, 1.537, 16.693], [4.221, 6.661, 17.529], [8.428, 5.664, 14.244], [4.565, 0.136, 21.204], [5.419, 0.34, 14.463], [7.744, 6.738, 16.378], [7.724, 4.501, 17.579], [5.834, 3.715, 16.531], [4.401, 2.926, 14.68], [2.76, 5.291, 21.708], [3.455, 7.178, 13.907], [5.523, 5.811, 15.912], [7.158, 8.64, 15.11], [0.12, 4.398, 18.383], [0.981, 9.235, 18.038], [5.885, 8.137, 18.098], [2.56, 3.498, 19.817], [1.334, 9.931, 12.044], [2.281, 5.498, 17.762], [9.227, 1.57, 14.627], [1.493, 6.284, 12.739], [10.181, 7.091, 13.856]]}, "run_times": ["melt and quench of 2 cells with the learned potential PET-MAD, 64 runs (174 atoms): 2,532 to 4,941 s each on 4 vCPUs (AMD EPYC, Intel Xeon).", "r²SCAN relaxation in VASP, 127 runs (174 atoms): 2,236 to 8,205 s each on 16 vCPUs (AMD EPYC, Intel Xeon).", "HSE06 single point in VASP, 4 runs (174 atoms): 1,864 to 2,504 s each on 16 vCPUs (AMD EPYC, Intel Xeon)."]}